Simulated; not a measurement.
{"material": "W₂B on diamond(110)", "family": "contacts to diamond", "design": {"semiconductor": "diamond", "face": "(110)", "contact": "W2B", "termination": null}, "name": "W₂B on diamond(110)", "semiconductor": "diamond", "semiconductor_face": "(110)", "contact": "W2B", "contact_structure": "relaxed from COD 1511333", "contact_space_group": "I4/mcm", "spin": "none, so any magnetic order is left out", "terminating_element": null, "segregated_element": null, "method": "Periodic cells of alternating semiconductor and contact, each with two interfaces and its own orientation of the contact, which takes the strain. The learned potential PET-MAD chose each cell's endings and arrangement. Our DFT code then relaxed all but the semiconductor's middle in r²SCAN (PAW, 480 eV). A barrier joins r²SCAN's Fermi level to the bulk's HSE06 band edges through the electrostatic potential in that middle, with spin–orbit coupling in the valence edge. It and the interface energy are means of the cell's two interfaces. The interface energy is against the bulk semiconductor and the strained contact, whose strain energy is the learned potential's, at the chemical potentials given, which are in the middle of any range that is left free, and against the pure element for any added atoms. That with no reservoir has each cell at the potentials that favour it least, of those that the two crystals allow. A relaxation has settled once its forces are under 0.12 eV/Å and the next step promises under 0.03 eV, or once they are under 0.35 eV/Å and two steps have gained under 0.03 eV.", "check_against_measurements": {"summary": "This method failed its comparison with measurements on such contacts. Against published hole barriers of 38 contacts on bare or terminated diamond, it was 0.62 eV off (root mean square), and 0.31 eV too high on average. The difference between two contacts or terminations was 0.66 eV off, which ties with the 0.67 eV of predicting none. Compounds and interface energies are unchecked. That comparison came before terminated faces were made to keep their order, and a rerun of most of those cases was no better. The calculated gap is 5.30 eV, against a measured 5.47 (as quoted by Baumann and Nemanich, Journal of Applied Physics 83, 2072, 1998). So these values are this method's, and aren't known to be a real contact's.", "properties": {}}, "notes": ["with one cell, the barrier is that of the arrangement found, and another search could give a different one", "every interface is clean and at 0 K; the search lets the outer 3 to 4 Å of each crystal mix, which for a reactive metal can take up most or all of the contact, as that may be only 11 Å thick", "the search is short and can miss the lowest arrangement, and the barriers have no image lowering or band bending", "the k-mesh is shifted to leave out the zone's centre, so states at a band's very edge aren't sampled; a negative barrier means that the Fermi level lies in the band, and its size is rough", "VASP supplied the band edges' small steps from the k-mesh to the true extrema, and the spin–orbit shift"], "caution": "Some of these results are doubtful; see the notes after them.", "electron_barrier_eV": 4.16, "hole_barrier_eV": 1.13, "hse06_band_gap_eV": 5.3, "interface_energy_J_per_m2": 4.65, "interface_energy_with_no_reservoir_J_per_m2": 4.71, "values_are": "means over the cells", "cells_without_a_result": 0, "barrier_standard_error_eV": 0.14, "barrier_standard_error_is": "from the 0.14 eV by which such a contact's cells usually scatter", "chemical_potentials_against_the_elements_eV": {"C": 0.0, "W": -0.2, "B": -0.4}, "cells": [{"contact_face": "(100)", "contact_strains_percent": [5.8, -3.9], "area_angstrom2": 53.8, "formula": "C144B19W40", "electron_barrier_eV": 4.16, "hole_barrier_eV": 1.13, "interface_energy_J_per_m2": 4.65, "rough_electron_barriers_at_the_semiconductors_upper_and_lower_faces_from_the_field_in_its_middle_eV": [4.28, 4.05], "k_mesh": [6, 4, 1], "largest_force_eV_per_angstrom": 0.395, "relaxation_settled": false, "thickest_mixed_layer_angstrom": 0.0, "contact_atoms": 59, "contact_atoms_over_3.6_angstrom_from_the_semiconductors": 39, "structure_from_the_learned_potential": {"lattice_angstrom": [[5.035, 0.0, 0.0], [0.0, 10.682, 0.0], [2.402, 0.432, 29.294]], "species": ["B", "B", "B", "B", "W", "W", "W", "W", "W", "W", "W", "W", "B", "B", "C", "C", "C", "C", "C", "C", "C", "C", "C", "C", "C", "C", "C", "C", "C", "C", "C", "C", "C", "C", "C", "C", "C", "C", "C", "C", "C", "C", "C", "C", "C", "C", "C", "C", "C", "C", "C", "C", "C", "C", "C", "C", "C", "C", "C", "C", "C", "C", "C", "C", "C", "C", "C", "C", "C", "C", "C", "C", "C", "C", "C", "C", "C", "C", "C", "C", "C", "C", "C", "C", "C", "C", "C", "C", "C", "C", "C", "C", "C", "C", "C", "C", "C", "C", "C", "C", "C", "C", "C", "C", "C", "C", "C", "C", "C", "C", "C", "C", "C", "C", "C", "C", "C", "C", "C", "C", "C", "C", "C", "C", "C", "C", "C", "C", "C", "C", "C", "C", "C", "C", "C", "C", "C", "C", "C", "C", "C", "C", "C", "C", "C", "C", "C", "C", "C", "C", "C", "C", "C", "C", "C", "C", "C", "C", "B", "W", "W", "W", "W", "W", "W", "W", "W", "B", "B", "B", "B", "W", "W", "W", "W", "W", "W", "W", "W", "B", "B", "B", "B", "W", "W", "W", "W", "W", "W", "W", "W", "B", "B", "B", "B", "W", "W", "W", "W", "W", "W", "W", "W"], "cartesian_positions_angstrom": [[3.574, 1.665, -10.522], [1.469, 1.664, -10.52], [1.533, 7.123, -10.542], [3.508, 7.122, -10.542], [5.039, 5.455, -9.952], [5.04, 10.571, -9.491], [2.522, 3.529, -9.568], [2.522, 8.913, -9.162], [5.039, 2.541, -8.845], [2.523, 6.07, -8.789], [2.521, 0.906, -8.609], [5.041, 7.885, -8.603], [0.949, 4.511, -8.223], [4.092, 4.511, -8.22], [2.515, 9.774, -7.0], [5.029, 9.754, -7.015], [3.784, 8.897, -6.96], [1.242, 8.903, -6.958], [1.284, 1.791, -6.878], [3.764, 1.792, -6.88], [1.228, 5.395, -6.892], [3.813, 5.401, -6.887], [2.522, 2.604, -6.856], [5.041, 6.332, -6.853], [5.043, 2.608, -6.79], [2.518, 6.234, -6.778], [5.037, 10.665, -5.72], [2.518, 3.596, -5.704], [2.522, 10.652, -5.692], [1.261, 0.845, -5.684], [3.777, 0.848, -5.69], [1.252, 4.453, -5.658], [3.774, 8.027, -5.658], [1.257, 8.027, -5.659], [3.786, 4.455, -5.655], [5.034, 3.572, -5.65], [5.033, 7.159, -5.626], [2.517, 7.153, -5.636], [2.524, 2.66, -4.418], [5.038, 9.792, -4.422], [3.784, 1.764, -4.414], [1.265, 1.767, -4.409], [2.518, 9.79, -4.411], [1.262, 8.913, -4.411], [5.041, 2.659, -4.402], [3.778, 8.916, -4.413], [1.265, 5.35, -4.407], [5.037, 6.237, -4.392], [3.776, 5.352, -4.403], [2.522, 6.242, -4.385], [0.0, 7.121, -3.147], [3.777, 4.451, -3.147], [0.0, 0.0, -3.147], [3.777, 8.011, -3.147], [0.0, 3.561, -3.147], [3.777, 0.89, -3.147], [2.518, 7.121, -3.147], [1.259, 4.451, -3.147], [2.518, 0.0, -3.147], [1.259, 8.011, -3.147], [2.518, 3.561, -3.147], [1.259, 0.89, -3.147], [1.259, 8.902, -1.888], [0.0, 6.231, -1.888], [1.259, 1.78, -1.888], [0.0, 9.792, -1.888], [1.259, 5.341, -1.888], [0.0, 2.67, -1.888], [3.777, 8.902, -1.888], [2.518, 6.231, -1.888], [3.777, 1.78, -1.888], [2.518, 9.792, -1.888], [3.777, 5.341, -1.888], [2.518, 2.67, -1.888], [2.518, 0.0, -0.629], [1.259, 8.011, -0.629], [2.518, 3.561, -0.629], [1.259, 0.89, -0.629], [2.518, 7.121, -0.629], [1.259, 4.451, -0.629], [0.0, 0.0, -0.629], [3.777, 8.011, -0.629], [0.0, 3.561, -0.629], [3.777, 0.89, -0.629], [0.0, 7.121, -0.629], [3.777, 4.451, -0.629], [3.777, 1.78, 0.629], [2.518, 9.792, 0.629], [3.777, 5.341, 0.629], [2.518, 2.67, 0.629], [3.777, 8.902, 0.629], [2.518, 6.231, 0.629], [1.259, 1.78, 0.629], [0.0, 9.792, 0.629], [1.259, 5.341, 0.629], [0.0, 2.67, 0.629], [1.259, 8.902, 0.629], [0.0, 6.231, 0.629], [0.0, 3.561, 1.888], [3.777, 0.89, 1.888], [0.0, 7.121, 1.888], [3.777, 4.451, 1.888], [0.0, 0.0, 1.888], [3.777, 8.011, 1.888], [2.518, 3.561, 1.888], [1.259, 0.89, 1.888], [2.518, 7.121, 1.888], [1.259, 4.451, 1.888], [2.518, 0.0, 1.888], [1.259, 8.011, 1.888], [1.259, 5.341, 3.147], [0.0, 2.67, 3.147], [1.259, 8.902, 3.147], [0.0, 6.231, 3.147], [1.259, 1.78, 3.147], [0.0, 9.792, 3.147], [3.777, 5.341, 3.147], [2.518, 2.67, 3.147], [3.777, 8.902, 3.147], [2.518, 6.231, 3.147], [3.777, 1.78, 3.147], [2.518, 9.792, 3.147], [3.787, 0.878, 4.382], [2.526, 10.683, 4.384], [-0.004, 10.678, 4.398], [2.515, 3.573, 4.398], [1.259, 0.878, 4.394], [0.001, 3.568, 4.393], [3.779, 4.465, 4.408], [3.768, 8.005, 4.418], [1.258, 4.466, 4.424], [1.252, 8.013, 4.429], [2.512, 7.129, 4.429], [-0.002, 7.122, 4.445], [3.773, 1.78, 5.598], [2.53, 2.646, 5.616], [2.514, 9.761, 5.621], [0.003, 2.653, 5.63], [5.013, 9.789, 5.659], [3.766, 8.901, 5.666], [1.256, 1.788, 5.659], [1.247, 8.916, 5.68], [3.782, 5.374, 5.696], [1.279, 5.347, 5.729], [2.517, 6.247, 5.708], [0.01, 6.233, 5.762], [2.485, 0.022, 6.728], [0.023, 3.58, 6.797], [1.249, 0.809, 6.824], [3.795, 4.424, 6.871], [3.73, 0.908, 6.859], [2.62, 3.46, 6.884], [5.01, 10.696, 6.904], [1.324, 4.348, 6.956], [3.772, 8.044, 6.975], [1.228, 8.049, 6.974], [2.498, 7.181, 7.008], [5.022, 7.178, 7.052], [3.418, 2.208, 7.931], [4.971, 9.242, 8.622], [2.459, 5.546, 8.626], [2.362, 0.382, 8.707], [4.945, 3.927, 8.785], [2.457, 8.211, 9.108], [4.977, 6.54, 9.411], [4.929, 1.182, 9.604], [2.354, 2.956, 9.636], [3.484, 10.049, 10.445], [1.353, 10.043, 10.46], [3.51, 4.775, 10.497], [1.292, 4.814, 10.493], [2.423, 6.61, 11.348], [4.935, 8.386, 11.295], [4.914, 3.039, 11.39], [2.406, 1.205, 11.503], [2.415, 9.131, 12.3], [2.402, 3.826, 12.353], [4.927, 0.285, 12.224], [4.926, 5.647, 12.208], [3.879, 7.454, 13.176], [3.864, 2.083, 13.258], [0.944, 7.453, 13.174], [0.947, 2.085, 13.256], [2.408, 5.746, 14.07], [2.408, 0.374, 14.159], [4.924, 3.912, 14.208], [4.928, 9.264, 14.229], [4.925, 6.515, 15.055], [4.925, 1.133, 15.132], [2.409, 8.324, 14.947], [2.406, 2.954, 14.996], [1.34, 4.782, 15.936], [1.368, 10.116, 16.051], [3.471, 4.783, 15.935], [3.445, 10.116, 16.051], [4.924, 3.061, 16.89], [4.925, 8.445, 16.883], [2.407, 1.241, 17.052], [2.406, 6.621, 16.855], [2.406, 3.824, 17.795], [2.407, 9.148, 17.952], [4.923, 5.66, 17.667], [4.924, 0.274, 17.895]]}, "structure_relaxed_in_r2scan": {"lattice_angstrom": [[5.035, 0.0, 0.0], [0.0, 10.682, 0.0], [2.456, 0.53, 29.281]], "species": ["B", "B", "B", "B", "W", "W", "W", "W", "W", "W", "W", "W", "B", "B", "C", "C", "C", "C", "C", "C", "C", "C", "C", "C", "C", "C", "C", "C", "C", "C", "C", "C", "C", "C", "C", "C", "C", "C", "C", "C", "C", "C", "C", "C", "C", "C", "C", "C", "C", "C", "C", "C", "C", "C", "C", "C", "C", "C", "C", "C", "C", "C", "C", "C", "C", "C", "C", "C", "C", "C", "C", "C", "C", "C", "C", "C", "C", "C", "C", "C", "C", "C", "C", "C", "C", "C", "C", "C", "C", "C", "C", "C", "C", "C", "C", "C", "C", "C", "C", "C", "C", "C", "C", "C", "C", "C", "C", "C", "C", "C", "C", "C", "C", "C", "C", "C", "C", "C", "C", "C", "C", "C", "C", "C", "C", "C", "C", "C", "C", "C", "C", "C", "C", "C", "C", "C", "C", "C", "C", "C", "C", "C", "C", "C", "C", "C", "C", "C", "C", "C", "C", "C", "C", "C", "C", "C", "C", "C", "B", "W", "W", "W", "W", "W", "W", "W", "W", "B", "B", "B", "B", "W", "W", "W", "W", "W", "W", "W", "W", "B", "B", "B", "B", "W", "W", "W", "W", "W", "W", "W", "W", "B", "B", "B", "B", "W", "W", "W", "W", "W", "W", "W", "W"], "cartesian_positions_angstrom": [[3.736, 1.587, -10.53], [1.297, 1.586, -10.531], [1.546, 7.088, -10.519], [3.489, 7.088, -10.519], [5.035, 5.444, -9.955], [5.034, 10.507, -9.404], [2.517, 3.436, -9.592], [2.518, 8.855, -9.035], [5.037, 2.537, -8.839], [2.518, 5.993, -8.772], [2.517, 0.9, -8.651], [5.037, 7.827, -8.663], [0.974, 4.474, -8.221], [4.062, 4.473, -8.222], [2.518, 9.753, -6.992], [5.034, 9.769, -7.028], [3.79, 8.899, -6.962], [1.245, 8.9, -6.961], [1.285, 1.8, -6.865], [3.749, 1.798, -6.865], [1.22, 5.391, -6.891], [3.817, 5.391, -6.891], [2.518, 2.595, -6.807], [5.036, 6.311, -6.876], [5.033, 2.619, -6.781], [2.519, 6.223, -6.787], [5.035, 10.666, -5.716], [2.516, 3.607, -5.686], [2.514, 10.66, -5.694], [1.256, 0.842, -5.688], [3.776, 0.839, -5.689], [1.255, 4.46, -5.65], [3.781, 8.02, -5.678], [1.257, 8.018, -5.678], [3.78, 4.456, -5.654], [5.037, 3.575, -5.645], [5.036, 7.143, -5.64], [2.52, 7.149, -5.648], [2.523, 2.659, -4.414], [5.034, 9.786, -4.426], [3.782, 1.764, -4.414], [1.261, 1.768, -4.413], [2.519, 9.782, -4.417], [1.259, 8.906, -4.415], [5.038, 2.664, -4.395], [3.776, 8.904, -4.414], [1.262, 5.35, -4.397], [5.036, 6.236, -4.39], [3.775, 5.348, -4.401], [2.518, 6.24, -4.39], [0.0, 7.121, -3.147], [3.777, 4.451, -3.147], [0.0, 0.0, -3.147], [3.777, 8.011, -3.147], [0.0, 3.561, -3.147], [3.777, 0.89, -3.147], [2.518, 7.121, -3.147], [1.259, 4.451, -3.147], [2.518, 0.0, -3.147], [1.259, 8.011, -3.147], [2.518, 3.561, -3.147], [1.259, 0.89, -3.147], [1.259, 8.902, -1.888], [0.0, 6.231, -1.888], [1.259, 1.78, -1.888], [0.0, 9.792, -1.888], [1.259, 5.341, -1.888], [0.0, 2.67, -1.888], [3.777, 8.902, -1.888], [2.518, 6.231, -1.888], [3.777, 1.78, -1.888], [2.518, 9.792, -1.888], [3.777, 5.341, -1.888], [2.518, 2.67, -1.888], [2.518, 0.0, -0.629], [1.259, 8.011, -0.629], [2.518, 3.561, -0.629], [1.259, 0.89, -0.629], [2.518, 7.121, -0.629], [1.259, 4.451, -0.629], [0.0, 0.0, -0.629], [3.777, 8.011, -0.629], [0.0, 3.561, -0.629], [3.777, 0.89, -0.629], [0.0, 7.121, -0.629], [3.777, 4.451, -0.629], [3.777, 1.78, 0.629], [2.518, 9.792, 0.629], [3.777, 5.341, 0.629], [2.518, 2.67, 0.629], [3.777, 8.902, 0.629], [2.518, 6.231, 0.629], [1.259, 1.78, 0.629], [0.0, 9.792, 0.629], [1.259, 5.341, 0.629], [0.0, 2.67, 0.629], [1.259, 8.902, 0.629], [0.0, 6.231, 0.629], [0.0, 3.561, 1.888], [3.777, 0.89, 1.888], [0.0, 7.121, 1.888], [3.777, 4.451, 1.888], [0.0, 0.0, 1.888], [3.777, 8.011, 1.888], [2.518, 3.561, 1.888], [1.259, 0.89, 1.888], [2.518, 7.121, 1.888], [1.259, 4.451, 1.888], [2.518, 0.0, 1.888], [1.259, 8.011, 1.888], [1.259, 5.341, 3.147], [0.0, 2.67, 3.147], [1.259, 8.902, 3.147], [0.0, 6.231, 3.147], [1.259, 1.78, 3.147], [0.0, 9.792, 3.147], [3.777, 5.341, 3.147], [2.518, 2.67, 3.147], [3.777, 8.902, 3.147], [2.518, 6.231, 3.147], [3.777, 1.78, 3.147], [2.518, 9.792, 3.147], [3.779, 0.877, 4.384], [2.513, 10.678, 4.382], [-0.003, 10.674, 4.392], [2.515, 3.575, 4.399], [1.253, 0.884, 4.401], [0.008, 3.576, 4.395], [3.78, 4.465, 4.411], [3.78, 8.0, 4.421], [1.264, 4.469, 4.425], [1.252, 8.018, 4.425], [2.51, 7.131, 4.423], [0.01, 7.118, 4.432], [3.774, 1.784, 5.601], [2.526, 2.645, 5.621], [2.521, 9.767, 5.637], [0.004, 2.662, 5.636], [5.011, 9.791, 5.646], [3.768, 8.902, 5.672], [1.255, 1.789, 5.671], [1.248, 8.924, 5.683], [3.783, 5.379, 5.703], [1.273, 5.36, 5.731], [2.522, 6.248, 5.704], [0.004, 6.246, 5.746], [2.481, 0.028, 6.756], [0.005, 3.581, 6.797], [1.246, 0.822, 6.862], [3.77, 4.442, 6.883], [3.757, 0.908, 6.877], [2.606, 3.477, 6.881], [5.016, 10.681, 6.885], [1.325, 4.358, 6.955], [3.785, 8.042, 6.95], [1.24, 8.05, 6.951], [2.51, 7.192, 6.991], [5.036, 7.174, 7.051], [3.48, 2.22, 7.919], [4.981, 9.258, 8.634], [2.501, 5.577, 8.668], [2.411, 0.418, 8.747], [4.992, 3.95, 8.778], [2.484, 8.26, 8.962], [5.015, 6.624, 9.385], [5.013, 1.266, 9.548], [2.421, 3.051, 9.623], [3.721, 10.13, 10.428], [1.216, 10.124, 10.456], [3.736, 4.848, 10.5], [1.179, 4.875, 10.506], [2.465, 6.627, 11.277], [4.987, 8.404, 11.342], [4.964, 3.042, 11.416], [2.447, 1.233, 11.461], [2.473, 9.244, 12.237], [2.451, 3.914, 12.284], [4.975, 0.398, 12.28], [4.978, 5.754, 12.284], [3.706, 7.499, 13.159], [3.723, 2.142, 13.242], [1.221, 7.5, 13.163], [1.188, 2.142, 13.246], [2.461, 5.728, 14.127], [2.458, 0.366, 14.192], [4.97, 3.912, 14.152], [4.975, 9.256, 14.152], [4.976, 6.608, 14.982], [4.976, 1.215, 15.064], [2.457, 8.421, 14.996], [2.458, 3.027, 15.035], [1.217, 4.809, 15.922], [1.259, 10.157, 16.042], [3.698, 4.811, 15.926], [3.655, 10.159, 16.045], [4.974, 3.062, 16.914], [4.974, 8.466, 16.892], [2.455, 1.228, 16.977], [2.456, 6.59, 16.816], [2.455, 3.896, 17.764], [2.455, 9.201, 17.917], [4.973, 5.718, 17.671], [4.974, 0.33, 17.929]]}}], "notes_on_the_results": {"notes": ["the relaxation of cell 1 stopped before it had settled, so those values aren't a fully relaxed interface's", "the search could add or remove atoms at the chemical potentials given, as if from a reservoir, and the interface energy includes what that gained; had the two crystals been their only source, with pure elements left over, the same cells would give 4.71 J/m², or less if those elements reacted in turn"]}, "run_times": ["structure search with the learned potential PET-MAD (203 atoms): 1,353 s on 16 vCPUs (AMD EPYC).", "r²SCAN relaxation in our DFT code (203 atoms): 935 s on 16 vCPUs (AMD EPYC).", "r²SCAN single point in our DFT code (203 atoms): 995 s on 16 vCPUs (AMD EPYC)."]}